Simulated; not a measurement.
{"formula": "Ta3VRu4", "space_group": "Pmmm", "property": "orbital make-up of the electronic states", "method": {"name": "r²SCAN, with Löwdin's projections of the states", "program": "our DFT code", "known_error": "In our tests on 61 crystals, our DFT code and VASP agreed within 0.05 eV on a centre and 1 point on a share nine times in ten, but another choice of orbitals often changes a share by 10 to 60% of itself, and typically moves a centre by 0.1 eV, or by 0.3 for an early metal's d and 0.7 for a metal's p."}, "notes": ["Our DFT code projects the states on free atoms' orbitals, made orthogonal by Löwdin's method, and our own script averages over energy, so counts and shares are approximate.", "A shell's centre is the mean energy of the middle 80% of its filled states, over all its element's atoms, and its marks are the means around their 10% and 90% points. Its count includes its share of the bonds, so a formally empty shell has one too.", "Energies are from the Fermi level, and states are counted down to −12 eV, or −17 for Ta 5d and V 3d. A shell may have gaps between its marks, so its centre is a mean and needn't be a level. Weight in a distant band can pull a mark far out, and the centre too.", "Densities of states are of both spins, and are converged to about 5%, except beside narrow peaks and in dips. Those at the Fermi level are averaged over about 0.1 eV, so beside a steep edge they take in its tail.", "The rest of the states lies in shells that aren't named, such as most elements' outer s, or in no orbital, as between the atoms. Most metals' empty p shells aren't projected on, so their neighbours' counts and shares take in part of that weight.", "These states are calculated without spin–orbit coupling, which would split Ta 5d.", "The remaining notes are on the crystal's structure and ground state.", "r²SCAN can give a metal moments that are too large, or that the real one lacks, and can choose the wrong order."], "caution": "The crystal's structure or ground state is in some doubt; see the notes after the results.", "values": {"filled_shells": {"Ta 5d": {"electrons_per_atom": 3.8, "centre_eV": -3.71, "lower_mark_eV": -5.6, "upper_mark_eV": -1.3}, "V 3d": {"electrons_per_atom": 3.7, "centre_eV": -2.02, "lower_mark_eV": -4.6, "upper_mark_eV": -0.3}, "Ru 4d": {"electrons_per_atom": 7.3, "centre_eV": -3.47, "lower_mark_eV": -5.3, "upper_mark_eV": -1.5}}, "states_at_the_fermi_level_per_eV_per_atom": 0.66, "mean_states_per_eV_per_atom_in_ranges_from_the_fermi_level": {"−1.5 to 0 eV": 0.48, "−0.3 to 0 eV": 0.72, "0 to 0.3 eV": 0.85, "0 to 1.5 eV": 1.24}, "shares_at_the_fermi_level_percent": {"Ru 4d": 44, "Ta 5d": 29, "V 3d": 18, "the rest": 10}, "states_at_the_fermi_level_per_eV_per_atom_of_its_element": {"Ta 5d": 0.51, "V 3d": 0.94, "Ru 4d": 0.58}}, "structure": {"cell": {"a": 3.283, "b": 4.306, "c": 8.673}, "sites": [["Ta", "1a", 0, 0, 0], ["Ta", "2r", 0, 0.5, 0.2642], ["V", "1c", 0, 0, 0.5], ["Ru", "1f", 0.5, 0.5, 0], ["Ru", "1h", 0.5, 0.5, 0.5], ["Ru", "2s", 0.5, 0, 0.2444]], "relaxed_in": "r²SCAN", "starting_structure": "a calculated one from the Alexandria database"}, "ground_state": {"method": "r²SCAN", "program": "our DFT code", "energy_above_hull_meV_per_atom": 61, "magnetic_order": "antiferromagnetic"}, "notes_on_the_results": {"notes": ["Within 1.5 eV of the Fermi level the density of states, per eV and atom and averaged over about 0.1 eV, is highest (1.56) at +0.80 eV. Within 1.5 eV of the Fermi level it is lowest (0.32) at −1.05 eV.", "The remaining notes are on the crystal's structure and ground state.", "Against the structure on which the magnetic orders were first compared, the lowest one's relaxation strains the crystal by up to 1.2%."]}, "run_times": {"this_property": ["Our DFT code, r²SCAN single point with density of states (16 atoms, 196 k-points, 1,352-point k-mesh for the density of states, spin-polarised): 76 s on 16 vCPUs (AMD EPYC)."]}}